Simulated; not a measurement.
{"material": "amorphous SiO₂/largely crystalline HfO₂ with an oxide layer of 50% Ca and 50% Sc", "family": "dipole layers between amorphous silica and largely crystalline hafnia", "design": {"dopant": "Sc", "codopant": "Ca", "share": 50}, "added_cations_1e14_per_cm2": {"Ca": 3.63, "Sc": 3.63}, "method": "Learned potentials made this structure. NEP89 quenched the two films, and PET-MAD relaxed them, and then, with every mass set to 25 u, melted the middle of the stack at 5000 K, held it at 3200 K for 4.5 ps, cooled it to 1400 K in 9 ps and then to 100 K, and relaxed it. r²SCAN at 500 eV (PAW, Γ point, dipole correction) then relaxed it for up to 12 steps, towards 0.12 eV/Å. Atoms tagged 0 stayed where the potentials put them, and those tagged 2 moved as one body. The undoped stacks' and crystalline oxides' values were calculated beforehand in the DFT code, with the same PAW files. A threshold shift is the vacuum step of a blank, which is the same stack with a layer of HfO₂, less this stack's.", "check_against_measurements": "This method missed its check: for six elements, differences between mean shifts were 0.32 V off, where 0.25 was allowed and predicting no change gives 0.44. That supports a large change's direction, and not its size. The other quantities are unchecked. No measured shift was compared for Ca. Measured with Sc alone, in other stacks: −0.05 V for a whole film of its oxide, with fixed charge taken out (Adachi et al., ECS Transactions 11(4), 157, 2007).", "limits": "There is no silicon channel, gate metal or fixed charge, and the layer was put at the interface by hand. The potentials have no explicit long-range electrostatics. PET-MAD's energies favour large dipoles more than r²SCAN's do, so it probably exaggerates differences between layers. The slab's free faces can set its gap. The melt's height is fixed by an assumed volume for each oxide, which the added thickness mostly repeats.", "note": "This is one small glass. Its step scatters from glass to glass by 0.6 to 1.2 V, depending on the layer, so only the mean of many is a prediction. A state's shares are as the DFT code divides it among the atoms, and another division would give other shares.", "zero_of_the_shifts": "The blank only adds HfO₂ to HfO₂, which should shift nothing, yet its vacuum step lies 0.26 ± 0.05 V from that of the stack with no layer, for an unknown cause. So the zero of these shifts is unsure by about that much, and those from the blank were mostly more negative than the measured ones.", "threshold_shift_of_all_cells_V": {"mean": -0.496, "standard_error": 0.076, "cells": 128, "mean_from_the_stack_with_no_layer": -0.231}, "r2SCAN": {"vacuum_step_hafnia_less_silica_eV": -2.082, "slab_gap_eV": 2.92, "highest_filled_state_shares": {"Si": 0.04, "O": 0.94, "Hf": 0.0, "Ca": 0.02, "Sc": 0.0}, "lowest_empty_state_shares": {"Si": 0.0, "O": 0.45, "Hf": 0.55, "Ca": 0.0, "Sc": 0.0}, "threshold_shift_V": 0.921, "largest_force_left_eV_per_angstrom": 0.092, "dopants": {"Ca": {"effective_coordination_number": 5.13, "oxygen_bond_angstrom": 2.403, "share_of_its_oxygens_on_Si": 0.72, "share_of_its_oxygens_on_Hf": 0.33}, "Sc": {"effective_coordination_number": 4.51, "oxygen_bond_angstrom": 2.033, "share_of_its_oxygens_on_Si": 0.72, "share_of_its_oxygens_on_Hf": 0.39}}, "Si_O_Si_bridges": 39, "oxygens_on_one_Si": 18, "O_O_bonds": 0}, "structure_from_the_learned_potentials": {"cell_angstrom": [10.5, 10.5, 29.0], "elements": "Si Si O O Si O Si O Si Si O O O O O O Si O O Si O O Si O O O O O Si O O O O Si O O Si Si O O Si O Si Si O O Si Si O O O O O O Si O O O O O O O Si O O Si O Si Si O O Si O O O O O O Hf O Hf O O O Hf O O O O O O O Hf O O Hf O O O Hf O Hf Hf Hf Hf O Hf O Hf Hf O Hf O O O O O Hf O O Hf Hf O O Hf Hf O O O O O O O O O Hf Hf O O O Hf O Hf Hf O O O Ca O O O Ca Sc Sc Sc O Sc Ca O O O Ca", "tags": "010100001110000111011110010011111110011000011100010101100011100111101110222111122111211111221222111121221221211221212112212121111211122211211112111111111111111111", "positions_angstrom": [[4.026, 0.804, 6.135], [8.36, 2.242, 14.765], [7.85, 9.579, 5.289], [7.855, 6.505, 9.96], [6.425, 9.243, 6.047], [7.815, 1.216, 8.503], [9.622, 6.257, 5.964], [5.628, 2.714, 8.782], [4.627, 7.945, 10.724], [2.851, 2.566, 10.813], [1.262, 5.683, 11.691], [0.784, 2.546, 5.444], [5.471, 4.987, 5.495], [0.204, 5.222, 5.264], [9.85, 6.064, 7.583], [5.44, 7.685, 9.343], [6.709, 1.8, 9.563], [1.656, 9.878, 9.407], [6.724, 6.075, 7.556], [6.529, 6.474, 9.115], [10.405, 4.416, 9.755], [3.605, 3.866, 10.206], [0.449, 4.348, 11.311], [9.876, 7.841, 5.617], [8.093, 5.905, 5.455], [3.91, 9.322, 11.063], [2.8, 4.302, 5.383], [1.184, 4.244, 7.457], [6.944, 7.487, 12.886], [5.913, 0.673, 10.355], [1.454, 6.378, 9.146], [2.335, 1.826, 9.464], [8.0, 1.295, 16.076], [4.75, 4.041, 9.069], [5.748, 5.124, 9.732], [3.598, 0.368, 7.669], [8.024, 10.09, 8.413], [1.886, 6.778, 10.661], [5.699, 7.585, 11.912], [4.524, 2.376, 5.979], [1.084, 0.961, 5.747], [5.212, 10.276, 5.663], [9.383, 9.387, 5.859], [8.481, 9.486, 11.328], [9.692, 4.198, 12.275], [3.825, 1.826, 11.866], [1.238, 4.073, 5.845], [2.177, 0.593, 8.457], [4.113, 4.438, 7.636], [4.249, 9.476, 18.721], [6.049, 7.687, 5.648], [3.469, 6.798, 10.781], [2.629, 0.649, 5.267], [7.938, 9.328, 9.831], [3.619, 0.165, 16.179], [6.734, 9.429, 7.649], [9.28, 9.691, 7.464], [1.032, 0.646, 7.335], [7.487, 2.605, 10.756], [1.421, 3.045, 11.52], [1.174, 8.114, 11.227], [10.432, 10.447, 5.166], [4.257, 4.004, 6.079], [7.909, 0.168, 12.233], [7.415, 5.981, 13.23], [1.056, 9.688, 10.893], [9.97, 10.038, 10.979], [0.467, 5.274, 8.477], [5.105, 9.204, 14.404], [8.331, 8.153, 12.288], [1.544, 0.183, 12.053], [6.55, 6.152, 5.962], [5.542, 9.804, 23.022], [8.008, 8.384, 21.68], [2.993, 9.927, 23.135], [5.334, 10.43, 13.373], [9.161, 4.439, 17.994], [0.211, 8.276, 21.102], [2.571, 3.064, 17.732], [0.016, 9.955, 23.178], [9.844, 1.381, 22.825], [5.056, 9.903, 15.889], [9.512, 6.687, 19.051], [2.41, 3.352, 15.533], [9.611, 4.718, 22.693], [3.326, 7.11, 16.469], [1.632, 6.261, 14.645], [8.228, 3.687, 15.531], [6.646, 4.83, 17.345], [10.455, 8.571, 14.735], [3.104, 6.585, 23.063], [8.032, 4.533, 21.509], [4.979, 1.182, 19.134], [0.608, 3.044, 22.972], [8.477, 6.41, 23.153], [6.764, 9.989, 21.452], [3.897, 1.335, 17.301], [2.883, 0.711, 14.813], [5.43, 4.903, 21.02], [3.188, 5.264, 15.601], [5.572, 1.328, 21.216], [2.904, 7.98, 18.185], [4.247, 8.267, 22.574], [1.937, 3.04, 21.446], [5.882, 8.276, 18.943], [2.76, 8.294, 21.159], [1.649, 9.99, 21.529], [9.89, 1.873, 14.29], [4.299, 1.081, 22.826], [0.127, 1.071, 18.835], [6.855, 6.379, 19.504], [9.669, 8.06, 22.73], [0.417, 6.47, 23.034], [5.579, 8.246, 20.974], [2.838, 4.832, 21.219], [0.296, 4.857, 21.035], [5.825, 1.771, 23.834], [5.229, 4.77, 18.902], [1.418, 9.888, 19.443], [8.695, 2.99, 23.534], [6.973, 6.359, 21.636], [0.321, 5.007, 18.932], [8.083, 0.9, 22.104], [3.861, 2.92, 19.42], [4.367, 4.968, 22.728], [8.055, 6.259, 17.705], [1.536, 4.795, 17.455], [4.448, 6.749, 18.792], [6.229, 2.62, 18.6], [3.523, 3.045, 22.897], [6.549, 10.233, 19.472], [6.435, 8.233, 14.297], [1.193, 3.01, 19.384], [5.596, 6.797, 23.01], [2.777, 1.176, 21.305], [1.73, 6.494, 21.465], [7.895, 2.895, 17.509], [9.616, 9.932, 18.109], [6.055, 4.323, 23.514], [8.361, 6.448, 15.751], [1.785, 8.15, 15.284], [1.599, 6.748, 19.411], [0.028, 8.398, 18.91], [6.884, 2.838, 22.594], [3.579, 8.686, 14.073], [4.037, 4.439, 17.346], [0.232, 1.141, 21.078], [7.702, 4.768, 11.233], [0.93, 7.879, 17.257], [7.371, 2.398, 13.513], [7.297, 8.161, 17.553], [9.491, 1.808, 11.993], [1.259, 1.871, 15.119], [3.409, 10.444, 12.597], [6.861, 5.182, 15.048], [4.932, 5.225, 14.759], [6.231, 1.294, 12.188], [8.6, 9.343, 15.996], [8.933, 1.959, 18.865], [1.03, 1.666, 17.118], [2.568, 9.571, 16.714], [9.908, 6.453, 13.89]]}, "structure_after_r2SCAN": {"cell_angstrom": [10.5, 10.5, 29.0], "elements": "Si Si O O Si O Si O Si Si O O O O O O Si O O Si O O Si O O O O O Si O O O O Si O O Si Si O O Si O Si Si O O Si Si O O O O O O Si O O O O O O O Si O O Si O Si Si O O Si O O O O O O Hf O Hf O O O Hf O O O O O O O Hf O O Hf O O O Hf O Hf Hf Hf Hf O Hf O Hf Hf O Hf O O O O O Hf O O Hf Hf O O Hf Hf O O O O O O O O O Hf Hf O O O Hf O Hf Hf O O O Ca O O O Ca Sc Sc Sc O Sc Ca O O O Ca", "tags": "010100001110000111011110010011111110011000011100010101100011100111101110222111122111211111221222111121221221211221212112212121111211122211211112111111111111111111", "positions_angstrom": [[4.026, 0.804, 6.135], [8.621, 2.248, 14.771], [7.85, 9.579, 5.289], [7.896, 6.503, 9.941], [6.425, 9.243, 6.047], [7.815, 1.216, 8.503], [9.622, 6.257, 5.964], [5.628, 2.714, 8.782], [4.694, 7.902, 10.754], [2.885, 2.567, 10.807], [1.301, 5.668, 11.703], [0.784, 2.546, 5.444], [5.471, 4.987, 5.495], [0.204, 5.222, 5.264], [9.85, 6.064, 7.583], [5.482, 7.671, 9.361], [6.72, 1.809, 9.562], [1.741, 9.852, 9.412], [6.724, 6.075, 7.556], [6.56, 6.462, 9.113], [10.42, 4.416, 9.769], [3.606, 3.877, 10.187], [0.492, 4.334, 11.312], [9.876, 7.841, 5.617], [8.093, 5.905, 5.455], [3.991, 9.286, 11.082], [2.8, 4.302, 5.383], [1.184, 4.244, 7.457], [7.078, 7.472, 12.849], [5.963, 0.686, 10.399], [1.485, 6.356, 9.154], [2.327, 1.818, 9.48], [8.286, 1.31, 16.097], [4.764, 4.048, 9.062], [5.78, 5.114, 9.731], [3.598, 0.368, 7.669], [8.024, 10.09, 8.413], [1.941, 6.753, 10.662], [5.783, 7.527, 11.93], [4.524, 2.376, 5.979], [1.084, 0.961, 5.747], [5.212, 10.276, 5.663], [9.383, 9.387, 5.859], [8.586, 9.492, 11.296], [9.753, 4.173, 12.291], [3.862, 1.851, 11.866], [1.238, 4.073, 5.845], [2.177, 0.593, 8.457], [4.113, 4.438, 7.636], [4.592, 9.509, 18.688], [6.049, 7.687, 5.648], [3.522, 6.763, 10.813], [2.629, 0.649, 5.267], [7.975, 9.333, 9.831], [3.882, 0.184, 16.17], [6.734, 9.429, 7.649], [9.28, 9.691, 7.464], [1.032, 0.646, 7.335], [7.524, 2.609, 10.75], [1.457, 3.031, 11.532], [1.234, 8.088, 11.237], [10.432, 10.447, 5.166], [4.257, 4.004, 6.079], [8.046, 0.174, 12.219], [7.592, 5.982, 13.198], [1.149, 9.664, 10.9], [10.068, 10.044, 10.926], [0.467, 5.274, 8.477], [5.302, 9.217, 14.367], [8.445, 8.158, 12.242], [1.641, 0.121, 12.092], [6.55, 6.152, 5.962], [5.927, 9.817, 22.981], [8.393, 8.398, 21.638], [3.377, 9.941, 23.094], [5.492, 10.436, 13.33], [9.489, 4.476, 17.949], [0.59, 8.269, 21.073], [2.898, 3.082, 17.699], [0.4, 9.968, 23.137], [10.229, 1.394, 22.784], [5.309, 9.925, 15.848], [9.841, 6.706, 19.028], [2.714, 3.371, 15.511], [9.996, 4.731, 22.651], [3.606, 7.128, 16.455], [1.88, 6.285, 14.64], [8.517, 3.696, 15.521], [6.957, 4.86, 17.322], [10.706, 8.604, 14.719], [3.488, 6.598, 23.022], [8.417, 4.546, 21.467], [5.317, 1.202, 19.103], [0.992, 3.057, 22.93], [8.862, 6.424, 23.112], [7.148, 10.002, 21.411], [4.194, 1.351, 17.284], [3.128, 0.732, 14.818], [5.821, 4.898, 20.984], [3.452, 5.296, 15.581], [5.956, 1.342, 21.175], [3.227, 8.017, 18.164], [4.632, 8.28, 22.532], [2.322, 3.053, 21.405], [6.223, 8.307, 18.906], [3.145, 8.307, 21.118], [2.033, 10.004, 21.488], [10.136, 1.863, 14.281], [4.684, 1.094, 22.785], [0.479, 1.089, 18.796], [7.205, 6.423, 19.475], [10.054, 8.073, 22.689], [0.802, 6.484, 22.993], [5.945, 8.272, 20.939], [3.222, 4.845, 21.177], [0.677, 4.873, 20.998], [6.209, 1.784, 23.792], [5.544, 4.806, 18.86], [1.763, 9.888, 19.41], [9.079, 3.004, 23.493], [7.358, 6.372, 21.594], [0.648, 5.03, 18.895], [8.468, 0.914, 22.063], [4.195, 2.926, 19.406], [4.751, 4.981, 22.686], [8.383, 6.275, 17.666], [1.846, 4.817, 17.417], [4.784, 6.781, 18.764], [6.562, 2.626, 18.557], [3.908, 3.058, 22.855], [6.907, 10.247, 19.437], [6.616, 8.234, 14.261], [1.548, 3.025, 19.353], [5.98, 6.81, 22.968], [3.162, 1.189, 21.263], [2.115, 6.508, 21.423], [8.232, 2.917, 17.503], [9.948, 9.963, 18.104], [6.44, 4.337, 23.472], [8.642, 6.452, 15.708], [2.021, 8.165, 15.284], [1.941, 6.765, 19.374], [0.346, 8.415, 18.894], [7.269, 2.851, 22.553], [3.771, 8.704, 14.074], [4.339, 4.473, 17.333], [0.614, 1.16, 21.038], [7.798, 4.763, 11.2], [1.218, 7.885, 17.241], [7.599, 2.367, 13.549], [7.647, 8.189, 17.529], [9.635, 1.778, 11.999], [1.533, 1.919, 15.074], [3.541, 10.452, 12.578], [7.132, 5.177, 15.028], [5.201, 5.227, 14.75], [6.394, 1.331, 12.2], [8.887, 9.398, 15.992], [9.302, 2.005, 18.85], [1.342, 1.685, 17.073], [2.846, 9.585, 16.72], [10.149, 6.5, 13.831]]}, "run_times": ["melt and quench of 2 cells with the learned potential PET-MAD, 64 runs (162 atoms): 2,606 to 8,072 s each on 4 vCPUs (AMD EPYC, Intel Xeon).", "r²SCAN relaxation, 128 runs (162 atoms): 84 to 991 s each on 16 vCPUs (AMD EPYC, Intel Xeon).", "HSE06 single point, 4 runs (162 atoms): 425 to 813 s each on 16 vCPUs (AMD EPYC, Intel Xeon)."]}